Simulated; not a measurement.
{"formula": "GaSe", "space_group": "P6_3/mmc", "property": "lattice thermal conductivity", "of": {"temperature_K": 600}, "method": {"name": "the phonons' Boltzmann equation with three-phonon, four-phonon and isotope scattering, and wave-like tunnelling between branches, on forces from r²SCAN+rVV10", "program": "The DFT code, phono3py 4.13 and FourPhonon 1.3, with our own scripts for the force constants", "known_error": "In our test of r²SCAN+rVV10 near 300 K on 14 crystals of layers or chains, and none of molecules, it was typically a factor of 1.4 from the measured value, and mostly too high."}, "notes": ["The conductivity is a mean over directions, for the perfect lattice as it is at 0 K, whether or not that survives to this temperature.", "The force constants were fitted to the forces in 78 randomly displaced supercells, with Born charges found by perturbation theory with r²SCAN.", "Across weak bonds the value is the least sure: in three layered crystals, other random supercells moved it by 11 to 24%, and the ratio of the best direction to the worst by up to 37%.", "The strongest bonds set the cubic forces' share, which says little of a loosely held atom.", "The carriers' medians are weighted by the heat that each mode carries, and that of the free path needn't be the product of the other two. These medians follow whichever modes still carry the heat, so more scattering can raise them.", "The carriers' speed along a direction is only its part that way, and the figures that name no direction are of the mean.", "Branches are counted from the lowest at each wavevector.", "The phonons' mesh has 1,445 wavevectors, and a listed mode's share of the heat is that of all its equivalent wavevectors together. The modes nearest Γ also stand for the longer waves that the mesh misses, so their shares, and those of the lowest frequencies, depend on the mesh. The four-phonon rates are sampled at random, so the lifetime and share of a mode that is scattered mostly that way can be far off.", "Tunnelling between branches is in the conductivity, and is left out of the shares of the heat and of the medians.", "The grains' walls are taken to scatter every phonon. The values by axis within one grain have the bulk crystal's tunnelling.", "Wavevectors q are in the reciprocal axes of the conventional cell.", "The remaining notes are on the crystal's structure and ground state.", "The gap in r²SCAN+rVV10 is typically 20 to 30% too narrow, by our tests."], "caution": "Some of these results are doubtful; see the notes after them.", "structure": {"cell": {"a": 3.754, "c": 16.115}, "sites": [["Ga", "4f", "1/3", "2/3", 0.1745], ["Se", "4f", "1/3", "2/3", 0.6027]], "relaxed_in": "r²SCAN+rVV10", "starting_structure": "a measured one from the Crystallography Open Database"}, "values": {"conductivity_W_per_m_K": 8.2, "conductivity_by_axis_W_per_m_K": {"a": 12, "b": 12, "c": 0.88}, "isotopically_pure_conductivity_W_per_m_K": 8.4, "conductivity_in_100_nm_grains_W_per_m_K": 4.8, "conductivity_by_axis_within_one_100_nm_grain_W_per_m_K": {"a": 6.9, "b": 6.9, "c": 0.51}, "frequency_below_which_heat_is_carried_in_100_nm_grains_cm-1": {"50%": 64, "90%": 106}, "percent_of_heat_by_the_lowest_three_branches_in_100_nm_grains": 35, "lattice_thermal_diffusivity_mm2_per_s": 5.0, "isochoric_heat_capacity_MJ_per_m3_K": 1.66, "heat_carriers": {"median_free_path_nm": 62, "median_speed_km_per_s": 2.2, "median_lifetime_ps": 24, "percent_of_heat_capacity_that_carries_half_the_heat": 2.0}, "heat_carriers_along_the_best_direction": {"median_speed_km_per_s": 1.8, "median_lifetime_ps": 24, "percent_of_heat_capacity_that_carries_half_the_heat": 1.3}, "heat_carriers_along_the_worst_direction": {"median_speed_km_per_s": 1.0, "median_lifetime_ps": 39, "percent_of_heat_capacity_that_carries_half_the_heat": 0.22}, "frequency_below_which_heat_is_carried_cm-1": {"50%": 49, "90%": 101}, "percent_of_heat_by_frequency_cm-1": {"0 to 20": 10, "20 to 40": 24, "40 to 60": 29, "60 to 80": 17, "80 to 100": 9, "100 to 120": 8, "over 120": 2}, "percent_of_heat_by_branch": {"1": 11, "2": 14, "3": 12, "4": 17, "5": 16, "6": 10, "7 to 24": 18}, "modes_that_carry_the_most_heat": [{"branch": 4, "at": "q = (1/17, 0, 1/5)", "equivalent_wavevectors": 12, "frequency_cm-1": 28, "speed_km_per_s": 4.2, "lifetime_ps": 65, "percent_of_heat": 4.1}, {"branch": 4, "at": "q = (1/17, 0, 0)", "equivalent_wavevectors": 6, "frequency_cm-1": 27, "speed_km_per_s": 4.3, "lifetime_ps": 96, "percent_of_heat": 4.0}, {"branch": 2, "at": "q = (1/17, 0, 0)", "equivalent_wavevectors": 6, "frequency_cm-1": 16, "speed_km_per_s": 2.6, "lifetime_ps": 220, "percent_of_heat": 3.3}, {"branch": 2, "at": "q = (1/17, 0, 1/5)", "equivalent_wavevectors": 12, "frequency_cm-1": 17, "speed_km_per_s": 2.5, "lifetime_ps": 140, "percent_of_heat": 3.2}, {"branch": 5, "at": "q = (1/17, 1/17, 1/5)", "equivalent_wavevectors": 12, "frequency_cm-1": 46, "speed_km_per_s": 3.7, "lifetime_ps": 50, "percent_of_heat": 2.1}, {"branch": 5, "at": "q = (1/17, 0, 2/5)", "equivalent_wavevectors": 12, "frequency_cm-1": 30, "speed_km_per_s": 3.8, "lifetime_ps": 42, "percent_of_heat": 1.9}, {"branch": 3, "at": "q = (2/17, 1/17, 1/5)", "equivalent_wavevectors": 24, "frequency_cm-1": 43, "speed_km_per_s": 2.4, "lifetime_ps": 49, "percent_of_heat": 1.4}, {"branch": 5, "at": "q = (2/17, 0, 1/5)", "equivalent_wavevectors": 12, "frequency_cm-1": 52, "speed_km_per_s": 3.8, "lifetime_ps": 34, "percent_of_heat": 1.4}], "heat_capacity_weighted_anharmonic_linewidth_percent_of_frequency": 1.7, "cubic_forces_at_classical_thermal_displacements_percent_of_harmonic": 24, "four_phonon_percent_of_heat_carrying_phonons_scattering": 18, "tunnelling_percent_of_conductivity": 1}, "ground_state": {"method": "r²SCAN+rVV10", "program": "dft", "energy_above_hull_meV_per_atom": 0, "magnetic_order": "none"}, "notes_on_the_results": {"notes": ["The conductivity would be 28% higher without four-phonon scattering, and 11% lower in the relaxation-time approximation.", "Our own correction for the longest sound waves, which phono3py's mesh samples poorly, gives 8% of the conductivity.", "By the fitted force constants, the lowest optical mode at Γ is 19 cm⁻¹, moving the atoms mostly perpendicular to c, with 53% of its kinetic energy on Se and 47% on Ga; and the lowest mode of the waves that double the cell, at A, is 13 cm⁻¹, moving the atoms mostly perpendicular to c, with 53% of its kinetic energy on Se and 47% on Ga. Under 40 cm⁻¹ the fit can be off by tens of cm⁻¹, and can hide a weak instability.", "A separate calculation of its harmonic spectrum, by frozen waves, found no imaginary mode at its own wavevectors."]}, "run_times": {"this_property": ["Drawing of randomly displaced supercells: 1 s on 4 vCPUs (AMD EPYC).", "r²SCAN+rVV10 single point, 66 runs: from 8 s (32 atoms, 9 k-points) to 29 s (24 atoms, 36 k-points) on 16 vCPUs (AMD EPYC), summing to 13 min.", "r²SCAN+rVV10 single point, 16 runs (24 atoms): from 17 s to 28 s (both of those: 10 k-points) on 4 vCPUs (AMD EPYC), summing to 6.1 min.", "r²SCAN DFPT permittivity and Born charges with their ground state (8 atoms, 128 k-points, 432-point k-mesh for the density and further k-points of its own for the field's response): 32 s on 16 vCPUs (AMD EPYC).", "phono3py and FourPhonon, phonon Boltzmann transport with three-phonon scattering and randomly sampled four-phonon processes, after a fit of force constants to given forces (8 atoms, 1,445 three-phonon q-points): 3.0 min on 16 vCPUs (AMD EPYC).", "Together these used 4.8 vCPU-hours."]}}